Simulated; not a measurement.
{"material": "amorphous Y₀.₉Si₀.₁O₁.₅₅ on monolayer MoS₂", "family": "amorphous insulators on monolayer channels", "design": {"channel": "MoS2", "host": "Y", "guest": "Si", "share": 0.1, "nitrogen": 0}, "what": "one periodic stack of amorphous Y₀.₉Si₀.₁O₁.₅₅ and monolayer MoS₂, with two interfaces", "formula": "Mo12Y38H8O69S24Si4", "method": "A stack is periodic, with one perfect trigonal prismatic sheet of 12 formula units between the two faces of a film of the insulator. The film was melted and quenched alone by the learned potential PET-MAD, with every mass set to 25 u, and four hydrogens on each face, which extra anions balance (two H₂O in an oxide). Restraints kept it within 21 Å, the anions apart, and each hydrogen on an anion near its face. That potential, with D3's dispersion, laid the sheet on the film and set the stack's height. Then r²SCAN+rVV10 relaxed its atoms for up to about eight steps at Γ, and r²SCAN at one other k-point lined up the sheet and the film's middle by the potentials at their atoms. The insulator's edges are medians over 6 cells of the glass alone, which PET-MAD quenched and r²SCAN relaxed. They are from PBE0 with 1/ε∞ of exact exchange, in one snapshot of PET-MAD's zero-point and 300 K vibrations. The sheet is cut from the 2H crystal, as r²SCAN+rVV10 relaxes that. Its edges are the free sheet's in HSE06, each moved as spin–orbit coupling moves r²SCAN's. The code is our DFT code, but for the crystal, the spin–orbit shifts and the glass's ε∞, which are VASP's.", "check_against_measurements": {"summary": "This method failed its check, against 20 barriers for holes by photoemission on MoS₂ and WS₂ of one or more layers. A change of insulator was 1.31 eV off (root mean square), where 0.5 was allowed and predicting no change gives 1.28. The values were 1.0 eV off, and the worst, one each of TiO₂ and ZnO, 2.5 eV. Three changes of channel on silica were 0.95 eV off, against 0.57. Six conduction edges by internal photoemission were from 0.4 eV too low to 1.4 eV too high. These figures are from before hydrogen was tethered to the anions in the melt. The channel's gap, which the barrier for electrons subtracts, is unchecked, as are the density, the permittivity and the bonds.", "properties": {}}, "caveats": ["The barriers rest on the dipoles of the film's faces, which the potential and the assumed amount of hydrogen set, and the standard errors leave that out. The potential feels no long-range field, and nothing keeps a film unpolarised. So a stack's barriers are for the film's middle, between faces whose own can differ by 2 eV. An insulator that is grown on a sheet may meet it quite differently, and its screening of the sheet's gap isn't included.", "A stack has a gap if r²SCAN gives it over 0.3 eV at its one k-point. The others are averaged in, and the mean is unsound if they are the majority.", "By our own rule, a cell is partly crystallised if its cations' strongest Bragg peak is over half a perfect crystal's. Glassy ones have 0.15 to 0.4 of it, and some lie between.", "The hybrid's gaps of these glasses can miss those of real films by about 2 eV either way. Silica's is 9.9 eV against a measured 8.9 (Afanas'ev and Stesmans, 2000).", "The quick quench leaves defects in some films, such as molecules of water, or silicon with under four anions."], "this_stack": {"electron_barrier_ev": 3.636, "hole_barrier_ev": 0.296, "r2scan_gap_at_one_k_point_ev": 1.147}, "mean_of_all_stacks": {"electron_barrier_ev": 3.695, "hole_barrier_ev": 0.24, "percent_with_a_gap": 100.0}, "partly_crystallised": false, "strongest_bragg_peak_of_the_cations": 0.337, "closest_pair_across_without_hydrogen": {"atoms": "S–O", "angstrom": 2.77}, "hydrogens_on_no_anion": 0, "oxygens_with_two_or_more_hydrogens": 0, "silicons_with_under_four_anions": 0, "quench_ps": 14.1, "structure_from_learned_potential": {"lattice_angstrom": [[11.0, 0.0, 0.0], [-5.5, 9.526, 0.0], [0.0, 0.0, 23.232]], "sites_fractional": [["Mo", 0.1624, 0.6598, 0.0637], ["S", 0.8272, 0.3246, 0.9971], ["S", 0.8296, 0.3289, 0.1308], ["Mo", 0.3288, 0.9917, 0.0642], ["S", 0.9961, 0.6601, 0.9962], ["S", 0.9952, 0.66, 0.1301], ["Mo", 0.162, 0.1602, 0.063], ["S", 0.8284, 0.8275, 0.9966], ["S", 0.8283, 0.8245, 0.1313], ["Mo", 0.3301, 0.4938, 0.0632], ["S", 0.9935, 0.1584, 0.9976], ["S", 0.9972, 0.1614, 0.1311], ["Mo", 0.4942, 0.8232, 0.065], ["S", 0.1634, 0.4944, 0.997], ["S", 0.1637, 0.4938, 0.1307], ["Mo", 0.4967, 0.3262, 0.0633], ["S", 0.1629, 0.9923, 0.9968], ["S", 0.1601, 0.9943, 0.1295], ["Mo", 0.6626, 0.6597, 0.0633], ["S", 0.3296, 0.3263, 0.9964], ["S", 0.3298, 0.3269, 0.1293], ["Mo", 0.8295, 0.9919, 0.0653], ["S", 0.4965, 0.6605, 0.9963], ["S", 0.4963, 0.6574, 0.131], ["Mo", 0.661, 0.1596, 0.0653], ["S", 0.3301, 0.826, 0.9971], ["S", 0.328, 0.8238, 0.1308], ["Mo", 0.8289, 0.4941, 0.063], ["S", 0.495, 0.1574, 0.9975], ["S", 0.4944, 0.1599, 0.1315], ["Mo", 0.9941, 0.8258, 0.0633], ["S", 0.6626, 0.4933, 0.9958], ["S", 0.6636, 0.494, 0.1301], ["Mo", 0.9962, 0.327, 0.064], ["S", 0.6613, 0.9921, 0.0008], ["S", 0.6614, 0.9922, 0.1322], ["Y", 0.5654, 0.1777, 0.5075], ["Y", 0.3607, 0.5222, 0.2976], ["O", 0.9713, 0.4856, 0.4397], ["Y", 0.7904, 0.152, 0.6011], ["O", 0.2795, 0.9528, 0.243], ["Y", 0.0493, 0.4911, 0.5597], ["O", 0.8668, 0.4159, 0.8081], ["O", 0.65, 0.6603, 0.6049], ["O", 0.8577, 0.0837, 0.5243], ["Y", 0.4572, 0.8717, 0.8149], ["Y", 0.1588, 0.7446, 0.6812], ["O", 0.0076, 0.7973, 0.6403], ["O", 0.4046, 0.9441, 0.4833], ["O", 0.0008, 0.332, 0.634], ["O", 0.2733, 0.2885, 0.73], ["Y", 0.8098, 0.5843, 0.7847], ["Y", 0.1065, 0.5484, 0.8304], ["Y", 0.8059, 0.6015, 0.6376], ["O", 0.297, 0.144, 0.5041], ["O", 0.0401, 0.0058, 0.7629], ["O", 0.0442, 0.0324, 0.868], ["O", 0.3111, 0.3681, 0.5963], ["Y", 0.2613, 0.5326, 0.4356], ["Y", 0.3494, 0.1929, 0.6022], ["O", 0.5994, 0.3246, 0.4311], ["Y", 0.7807, 0.2189, 0.8539], ["Y", 0.1022, 0.8673, 0.5525], ["O", 0.1148, 0.6759, 0.2986], ["O", 0.1216, 0.4305, 0.7569], ["Y", 0.1686, 0.9359, 0.8134], ["Y", 0.8049, 0.5123, 0.4831], ["Y", 0.8127, 0.9095, 0.8139], ["O", 0.2816, 0.9252, 0.6147], ["Y", 0.6195, 0.5895, 0.4003], ["O", 0.1817, 0.4326, 0.3551], ["O", 0.1123, 0.375, 0.5011], ["Y", 0.6117, 0.7636, 0.6824], ["O", 0.8553, 0.6476, 0.3956], ["O", 0.7991, 0.7378, 0.7151], ["O", 0.3091, 0.7645, 0.4002], ["Y", 0.0901, 0.1632, 0.52], ["O", 0.8086, 0.3189, 0.5307], ["Y", 0.1128, 0.233, 0.8033], ["O", 0.7125, 0.414, 0.3118], ["Y", 0.4963, 0.5049, 0.5413], ["Y", 0.935, 0.5191, 0.3521], ["O", 0.9625, 0.9129, 0.5022], ["O", 0.4485, 0.2181, 0.6882], ["O", 0.2207, 0.6907, 0.506], ["O", 0.6004, 0.2534, 0.8798], ["O", 0.0405, 0.711, 0.8134], ["Si", 0.4838, 0.1443, 0.8375], ["O", 0.6661, 0.1081, 0.4395], ["O", 0.1629, 0.0974, 0.3499], ["Y", 0.406, 0.8328, 0.5735], ["Y", 0.0315, 0.206, 0.3342], ["O", 0.9377, 0.6206, 0.5574], ["Y", 0.9726, 0.9582, 0.6742], ["O", 0.9178, 0.5453, 0.6994], ["Y", 0.2415, 0.4438, 0.6718], ["O", 0.0246, 0.336, 0.8773], ["Si", 0.5862, 0.4369, 0.2882], ["Y", 0.8943, 0.2506, 0.4534], ["Y", 0.6391, 0.1918, 0.3571], ["Y", 0.9018, 0.3385, 0.7219], ["Y", 0.3574, 0.2289, 0.4144], ["O", 0.5606, 0.4337, 0.7633], ["O", 0.317, 0.3854, 0.8511], ["O", 0.4317, 0.7305, 0.2652], ["O", 0.564, 0.3559, 0.5599], ["O", 0.1152, 0.0652, 0.6005], ["O", 0.5784, 0.9642, 0.335], ["O", 0.4309, 0.5791, 0.7158], ["O", 0.5355, 0.7741, 0.5127], ["O", 0.8709, 0.0138, 0.2763], ["Y", 0.4875, 0.5837, 0.8058], ["Y", 0.31, 0.1541, 0.276], ["O", 0.7932, 0.9506, 0.6306], ["O", 0.8737, 0.2811, 0.3533], ["O", 0.3662, 0.9928, 0.8651], ["O", 0.6243, 0.603, 0.2875], ["O", 0.6084, 0.8274, 0.7735], ["O", 0.6911, 0.6316, 0.4893], ["Si", 0.26, 0.8146, 0.457], ["O", 0.1987, 0.2921, 0.2582], ["O", 0.5735, 0.1072, 0.7904], ["O", 0.3762, 0.1808, 0.8003], ["O", 0.4557, 0.3843, 0.3381], ["O", 0.4123, 0.0961, 0.3433], ["Y", 0.3518, 0.8544, 0.3086], ["O", 0.1368, 0.8493, 0.4498], ["O", 0.5603, 0.0681, 0.5854], ["Y", 0.7549, 0.8446, 0.5406], ["O", 0.3342, 0.6595, 0.8392], ["O", 0.4692, 0.6575, 0.376], ["O", 0.2999, 0.8854, 0.7488], ["O", 0.8848, 0.1508, 0.7879], ["Si", 0.4203, 0.2912, 0.7436], ["O", 0.7196, 0.1812, 0.6836], ["O", 0.6777, 0.9751, 0.8723], ["O", 0.2152, 0.6212, 0.6246], ["O", 0.3973, 0.4391, 0.453], ["O", 0.4999, 0.3355, 0.2362], ["Y", 0.501, 0.0455, 0.6878], ["O", 0.7434, 0.8411, 0.389], ["O", 0.7179, 0.6863, 0.8358], ["O", 0.4801, 0.8481, 0.6599], ["Y", 0.973, 0.8984, 0.4096], ["Y", 0.6554, 0.8302, 0.2992], ["Y", 0.563, 0.8789, 0.4265], ["O", 0.0132, 0.1392, 0.4246], ["H", 0.0898, 0.6995, 0.2622], ["H", 0.2623, 0.9204, 0.2039], ["H", 0.1719, 0.2895, 0.2185], ["H", 0.9, 0.0245, 0.2366], ["H", 0.6637, 0.9489, 0.9124], ["H", 0.0684, 0.3408, 0.9137], ["H", 0.0502, 0.0423, 0.9092], ["H", 0.3508, 0.3431, 0.8783]]}, "structure_after_r2scan": {"lattice_angstrom": [[11.0, 0.0, 0.0], [-5.5, 9.526, 0.0], [0.0, 0.0, 23.232]], "sites_fractional": [["Mo", 0.1396, 0.5563, 0.0639], ["S", 0.8048, 0.2194, 0.9967], ["S", 0.8054, 0.2224, 0.1314], ["Mo", 0.3068, 0.8881, 0.0635], ["S", 0.9731, 0.5544, 0.9953], ["S", 0.9713, 0.5546, 0.1304], ["Mo", 0.1392, 0.0544, 0.0638], ["S", 0.8027, 0.7201, 0.997], ["S", 0.8075, 0.7198, 0.1324], ["Mo", 0.3071, 0.387, 0.0659], ["S", 0.9698, 0.0527, 0.9984], ["S", 0.9738, 0.0548, 0.1322], ["Mo", 0.4701, 0.719, 0.0661], ["S", 0.142, 0.3876, 0.9992], ["S", 0.1378, 0.3889, 0.1311], ["Mo", 0.474, 0.2213, 0.0646], ["S", 0.1394, 0.8883, 0.9957], ["S", 0.136, 0.8849, 0.1288], ["Mo", 0.639, 0.5539, 0.0658], ["S", 0.3073, 0.2222, 0.9972], ["S", 0.3057, 0.218, 0.1321], ["Mo", 0.8056, 0.886, 0.0658], ["S", 0.472, 0.5536, 0.9985], ["S", 0.4721, 0.5536, 0.1337], ["Mo", 0.6387, 0.054, 0.065], ["S", 0.3075, 0.7215, 0.9967], ["S", 0.3035, 0.7218, 0.1322], ["Mo", 0.8057, 0.388, 0.0629], ["S", 0.4745, 0.0556, 0.9969], ["S", 0.473, 0.054, 0.1317], ["Mo", 0.9707, 0.7197, 0.0627], ["S", 0.638, 0.3895, 0.9971], ["S", 0.6422, 0.387, 0.1314], ["Mo", 0.9716, 0.2204, 0.0647], ["S", 0.6371, 0.8837, 0.9998], ["S", 0.6386, 0.8869, 0.1332], ["Y", 0.5731, 0.2124, 0.5075], ["Y", 0.3708, 0.5579, 0.2983], ["O", 0.9807, 0.5195, 0.4403], ["Y", 0.7961, 0.1833, 0.6003], ["O", 0.2907, 0.9926, 0.2422], ["Y", 0.0558, 0.5225, 0.5591], ["O", 0.8687, 0.4433, 0.8065], ["O", 0.6602, 0.6936, 0.605], ["O", 0.8652, 0.1164, 0.5237], ["Y", 0.4588, 0.8966, 0.8133], ["Y", 0.1641, 0.7765, 0.6792], ["O", 0.0106, 0.8302, 0.6392], ["O", 0.4134, 0.9781, 0.483], ["O", 0.0067, 0.3623, 0.633], ["O", 0.2806, 0.321, 0.7313], ["Y", 0.8135, 0.6138, 0.7846], ["Y", 0.1083, 0.5779, 0.8279], ["Y", 0.8132, 0.6335, 0.636], ["O", 0.3096, 0.1819, 0.5039], ["O", 0.0504, 0.0386, 0.7616], ["O", 0.0506, 0.0618, 0.8665], ["O", 0.3196, 0.4005, 0.5965], ["Y", 0.2712, 0.5683, 0.4361], ["Y", 0.3586, 0.2258, 0.6019], ["O", 0.6092, 0.3603, 0.4305], ["Y", 0.7844, 0.2431, 0.8508], ["Y", 0.1087, 0.8982, 0.5519], ["O", 0.1239, 0.7137, 0.299], ["O", 0.1263, 0.4594, 0.7558], ["Y", 0.1714, 0.9632, 0.8128], ["Y", 0.8128, 0.545, 0.4829], ["Y", 0.8177, 0.9334, 0.8096], ["O", 0.2867, 0.9548, 0.6148], ["Y", 0.6296, 0.6248, 0.4011], ["O", 0.1918, 0.468, 0.3556], ["O", 0.1227, 0.4091, 0.501], ["Y", 0.6189, 0.795, 0.682], ["O", 0.8626, 0.6799, 0.3956], ["O", 0.808, 0.7776, 0.7186], ["O", 0.3176, 0.7981, 0.4001], ["Y", 0.0988, 0.197, 0.5203], ["O", 0.8163, 0.3513, 0.5306], ["Y", 0.1175, 0.2619, 0.8023], ["O", 0.722, 0.4481, 0.3097], ["Y", 0.5048, 0.5384, 0.5416], ["Y", 0.9445, 0.5542, 0.3529], ["O", 0.9711, 0.9468, 0.5022], ["O", 0.4503, 0.2436, 0.6894], ["O", 0.2256, 0.7266, 0.5061], ["O", 0.6018, 0.2709, 0.8833], ["O", 0.0407, 0.7391, 0.8155], ["Si", 0.4858, 0.1677, 0.8389], ["O", 0.6745, 0.143, 0.4396], ["O", 0.1771, 0.1389, 0.3497], ["Y", 0.4121, 0.864, 0.5729], ["Y", 0.042, 0.2424, 0.3346], ["O", 0.9456, 0.6522, 0.5577], ["Y", 0.9808, 0.9939, 0.673], ["O", 0.926, 0.5801, 0.6991], ["Y", 0.2481, 0.4759, 0.6711], ["O", 0.0266, 0.3685, 0.8764], ["Si", 0.5975, 0.4752, 0.2871], ["Y", 0.903, 0.2835, 0.4535], ["Y", 0.6493, 0.2275, 0.3574], ["Y", 0.9082, 0.371, 0.7201], ["Y", 0.3668, 0.2656, 0.4146], ["O", 0.5651, 0.461, 0.7644], ["O", 0.3199, 0.4126, 0.8541], ["O", 0.441, 0.7662, 0.2644], ["O", 0.5743, 0.391, 0.5608], ["O", 0.1248, 0.0983, 0.6], ["O", 0.5867, 0.999, 0.3357], ["O", 0.439, 0.6085, 0.7143], ["O", 0.5406, 0.804, 0.5126], ["O", 0.8813, 0.0435, 0.2789], ["Y", 0.49, 0.6105, 0.8049], ["Y", 0.3228, 0.194, 0.2767], ["O", 0.7998, 0.9829, 0.6297], ["O", 0.8833, 0.316, 0.3537], ["O", 0.3668, 0.0155, 0.8653], ["O", 0.6367, 0.641, 0.2867], ["O", 0.6097, 0.8525, 0.7736], ["O", 0.7008, 0.6654, 0.49], ["Si", 0.2682, 0.8498, 0.4565], ["O", 0.2087, 0.3273, 0.2578], ["O", 0.5757, 0.1335, 0.7909], ["O", 0.381, 0.2094, 0.8021], ["O", 0.4667, 0.4204, 0.3368], ["O", 0.4231, 0.1313, 0.3419], ["Y", 0.3612, 0.8916, 0.3089], ["O", 0.1471, 0.8872, 0.4479], ["O", 0.5646, 0.1009, 0.5857], ["Y", 0.7629, 0.8777, 0.54], ["O", 0.3359, 0.6847, 0.8385], ["O", 0.4806, 0.6949, 0.3742], ["O", 0.3019, 0.9104, 0.7489], ["O", 0.8898, 0.1778, 0.7857], ["Si", 0.4249, 0.3185, 0.7446], ["O", 0.7252, 0.2101, 0.6839], ["O", 0.6856, 0.0044, 0.8724], ["O", 0.2213, 0.6521, 0.6242], ["O", 0.4081, 0.4754, 0.4522], ["O", 0.5088, 0.3776, 0.2339], ["Y", 0.5069, 0.0744, 0.6872], ["O", 0.7509, 0.8753, 0.3918], ["O", 0.719, 0.7128, 0.8365], ["O", 0.4863, 0.878, 0.6594], ["Y", 0.981, 0.9349, 0.4096], ["Y", 0.6624, 0.8635, 0.3018], ["Y", 0.5709, 0.9144, 0.4276], ["O", 0.0218, 0.1724, 0.4243], ["H", 0.0934, 0.7352, 0.2635], ["H", 0.2447, 0.9418, 0.2078], ["H", 0.1838, 0.3345, 0.2186], ["H", 0.9185, 0.0471, 0.2409], ["H", 0.6683, 0.9675, 0.911], ["H", 0.0797, 0.37, 0.9097], ["H", 0.053, 0.0718, 0.9078], ["H", 0.3597, 0.3594, 0.8702]]}, "definitions": "The barrier for holes is the channel's valence edge less the insulator's, and that for electrons is the insulator's conduction edge less the channel's. By our own rule, the glass's valence edge passes over one filled level for every 20 anions, which in oxides usually puts it 0.2 to 0.7 eV under the highest, and with nitrogen can put it further. Its conduction edge passes over up to as many empty levels that are spread over fewer than ten atoms.", "run_times": ["r²SCAN and HSE06 on the channel in our DFT code, 2 runs (3 to 12 atoms): 8 to 30 s each on 16 vCPUs (AMD EPYC, Intel Xeon).", "melt, quench and vibrations of the glass with PET-MAD, 6 runs (102 atoms): 940 to 2,115 s each on 4 vCPUs (AMD EPYC, Intel Xeon).", "r²SCAN relaxation of the glass in our DFT code, 6 runs (102 atoms): 167 to 469 s each on 16 vCPUs (AMD EPYC, Intel Xeon).", "levels of the glass in our DFT code, once with HSE06 and twice with dielectric-dependent PBE0, 6 runs (102 atoms): 212 to 444 s each on 16 vCPUs (AMD EPYC, Intel Xeon).", "melt and quench of the film with PET-MAD, 16 runs (119 atoms): 603 to 2,166 s each on 4 vCPUs (AMD EPYC, Intel Xeon).", "relaxation of the sheet on the film with PET-MAD and D3, 16 runs (155 atoms): 311 to 675 s each on 4 vCPUs (AMD EPYC).", "r²SCAN+rVV10 relaxation of the stack in our DFT code, 16 runs (155 atoms): 56 to 250 s each on 16 vCPUs (AMD EPYC, Intel Xeon)."]}